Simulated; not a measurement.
{"formula": "Li2CdZnP2", "space_group": "R3m", "property": "spin–orbit splittings at the band edges", "method": {"name": "r²SCAN with spin–orbit coupling", "program": "dft", "known_error": "In our tests on 11 semiconductors with no atom heavier than tellurium, r²SCAN's split-off energies were typically 5% under the measured ones (in Carrier and Wei, arXiv:cond-mat/0403409), while its gaps are usually too narrow, and its spin splittings have had only one test against measurement (Sakano et al., arXiv:1205.3005)."}, "notes": ["The bands, and so the gap, were made self-consistent with spin–orbit coupling, with no atom moved.", "The remaining notes are on the crystal's structure and ground state.", "The gap in r²SCAN is typically 20 to 30% too narrow, by our tests."], "structure": {"cell": {"a": 4.172, "c": 20.504}, "sites": [["Li", "3a", 0, 0, 0], ["Li", "3a", 0, 0, 0.4971], ["Cd", "3a", 0, 0, 0.2483], ["Zn", "3a", 0, 0, 0.7484], ["P", "3a", 0, 0, 0.3766], ["P", "3a", 0, 0, 0.8677]], "relaxed_in": "r²SCAN", "starting_structure": "a calculated one from the Materials Project"}, "values": {"r²SCAN_gap_without_the_coupling_eV": 1.44, "r²SCAN_gap_with_the_coupling_eV": 1.43, "valence_top_at": "Γ", "conduction_bottom_at": "Γ", "valence_spin_splitting_meV": 0, "valence_spin_splitting_coefficient_α_eV_Å": "under 0.05", "conduction_spin_splitting_meV": 0, "conduction_spin_splitting_coefficient_α_eV_Å": "under 0.05"}, "ground_state": {"method": "r²SCAN", "program": "dft", "energy_above_hull_meV_per_atom": 17, "magnetic_order": "none"}, "notes_on_the_results": {"notes": ["Without the coupling, the valence edge at Γ has three levels within 62 meV. With it, the second pair of levels there lies 17 meV lower than the first, and the third 79 meV lower. The closest fit to one threefold level has a split-off energy of 35 meV. That doesn't count as a value, since unrelated levels can fit so small an energy by chance.", "Without the coupling, the conduction edge isn't a threefold level that lies clear of the other bands, so it gets no split-off energy.", "Spins at the valence edge: the band's two branches lie within 1 meV of each other. Near Γ they have no splitting that is linear in k, or one with a coefficient under 0.05 eV Å. The fit gives about 0.041, which is too small to be resolved here.", "Spins at the conduction edge: the band's two branches lie within 1 meV of each other. Near Γ they have no splitting that is linear in k, or one with a coefficient under 0.05 eV Å."]}, "run_times": {"this_property": ["r²SCAN+SOC single point with band energies (6 atoms, 108 k-points, with a search for the band edges over many further k-points): 9 s on 16 vCPUs (Intel Xeon)."]}}